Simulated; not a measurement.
{"material": "monolayer InSe on Pt₃Sn(111)", "family": "contacts to monolayer semiconductors", "design": {"channel": "InSe", "contact": "Pt3Sn", "face": null}, "system": "monolayer InSe on Pt₃Sn(111)", "channel": "InSe", "contact": "Pt₃Sn", "contact_structure": "L1₂", "contact_face": "(111)", "method": "One unstrained sheet on a slab of the contact, relaxed in r²SCAN+rVV10 by our DFT code, with 0.1 eV of Gaussian smearing, from a structure that the learned potential PET-MAD had chosen and relaxed. The free sheet's HSE06 band edges, with spin–orbit shifts from r²SCAN in VASP, are placed by the electrostatic potential at the sheet's innermost atoms. The values are the cells' weighted mean.", "check_against_measurements": {"summary": "Against published spectra of 18 monolayers on clean conductors (such as those of Bruix et al.), hole barriers were 0.20 eV off (root mean square, and 0.64 at worst), and the change from one channel to another 0.13 eV off, while three monolayer transistors' electron barriers (Xing et al. and Liu et al.) were 0.16 to 0.63 eV under the calculated ones. The change from one contact to another is much less sure: in those spectra it was 0.23 eV off, no better than predicting no change (0.20), and in devices, mostly of thicker flakes that were calculated as one sheet, it was 0.34 eV off against 0.42, a gain that rests on one laboratory's series, with only 5 of 14 large calculated changes measured at half their size or more. One more measured contact gave no result, as its relaxation didn't settle. A later comparison, with one spectrum each of MoSSe, WSSe, PtTe₂, phosphorene, arsenene and PbI₂ (such as that of Sakano et al.), was worse: their hole barriers were 0.38 eV off (0.73 for phosphorene), and a change of channel 0.41 eV, against 0.73 for predicting none. Beyond those, only the dichalcogenides of Mo and W, PtSe₂, InSe and GaSe were compared. The other properties, the metallic compounds and most of the other contacts weren't.", "properties": {"electron barrier": {"bar": "missed, with an error of 0.23 eV in a change of contact in spectra, against 0.20 for predicting no change, though it met the bar in devices and, over all the spectra, for a change of channel", "least_change_taken_as_resolved": "0.45 eV"}, "hole barrier": {"bar": "missed, with an error of 0.23 eV in a change of contact in spectra, against 0.20 for predicting no change, though it met the bar in devices and, over all the spectra, for a change of channel", "least_change_taken_as_resolved": "0.45 eV"}}, "failed": {"a barrier's change between two contacts, against spectra": "an error in a change of 0.23 eV, against a bar of 0.40 and 0.20 for predicting no change, though it beat that against devices"}}, "limits": "This is an ideal, clean and static contact to an undoped sheet, unlike a metal that is evaporated straight onto one. The free sheet's edges are moved rigidly, which leaves out the contact's screening of the gap and the mixing of their states. Barriers read from transistors can be far lower. Only pure Fe, Co and Ni have spin, and no charge density wave is looked for, though a contact's free top layer can relax into one. The sheet can shift one thin slab's work function by up to about 0.3 eV.", "caution": "Some of these results are doubtful; see the notes after them.", "definitions": "The electron barrier is the sheet's conduction edge less the Fermi level, and the hole barrier the Fermi level less its valence edge. The spacing is between the two facing planes of atoms. The work of separation parts the two without letting either relax.", "free_sheet": {"structure": "GaSe type", "lattice_A": [4.007, 4.007], "ionisation_energy_eV": 6.473, "electron_affinity_eV": 4.061}, "values": {"electron_barrier_eV": 0.655, "hole_barrier_eV": 1.757, "work_function_of_slab_underside_eV": 5.099, "vacuum_level_change_on_adding_sheet_eV": -0.362, "rigid_work_of_separation_J_per_m2": 0.577, "spacing_between_outer_planes_A": 2.849}, "cells": [{"contact_thickness": "4 planes", "contact_strains": [-0.037, -0.037], "area_A2": 180.78, "weight": 0.5, "values": {"electron_barrier_eV": 0.66, "hole_barrier_eV": 1.752, "work_function_of_slab_underside_eV": 5.124, "vacuum_level_change_on_adding_sheet_eV": -0.383, "rigid_work_of_separation_J_per_m2": 0.585, "spacing_between_outer_planes_A": 2.834}, "largest_force_eV_per_A": 0.014, "structure_from_learned_potential": {"cell_A": [[-4.007, 13.881, 0.0], [-10.018, -10.411, 0.0], [0.0, 0.0, 29.945]], "symbols": ["In", "In", "Se", "Se", "In", "In", "Se", "Se", "In", "In", "Se", "Se", "In", "In", "Se", "Se", "In", "In", "Se", "Se", "In", "In", "Se", "Se", "In", "In", "Se", "Se", "In", "In", "Se", "Se", "In", "In", "Se", "Se", "In", "In", "Se", "Se", "In", "In", "Se", "Se", "In", "In", "Se", "Se", "In", "In", "Se", "Se", "Pt", "Pt", "Pt", "Pt", "Pt", "Pt", "Pt", "Pt", "Pt", "Pt", "Pt", "Pt", "Pt", "Pt", "Pt", "Pt", "Pt", "Pt", "Pt", "Pt", "Pt", "Sn", "Sn", "Sn", "Sn", "Sn", "Sn", "Sn", "Pt", "Pt", "Pt", "Pt", "Pt", "Pt", "Pt", "Pt", "Pt", "Pt", "Pt", "Pt", "Pt", "Pt", "Pt", "Pt", "Pt", "Pt", "Pt", "Pt", "Pt", "Sn", "Sn", "Sn", "Sn", "Sn", "Sn", "Sn", "Pt", "Pt", "Pt", "Pt", "Pt", "Pt", "Pt", "Pt", "Pt", "Pt", "Pt", "Pt", "Pt", "Pt", "Pt", "Pt", "Pt", "Pt", "Pt", "Pt", "Pt", "Sn", "Sn", "Sn", "Sn", "Sn", "Sn", "Sn", "Pt", "Pt", "Pt", "Pt", "Pt", "Pt", "Pt", "Pt", "Pt", "Pt", "Pt", "Pt", "Pt", "Pt", "Pt", "Pt", "Pt", "Pt", "Pt", "Pt", "Pt", "Sn", "Sn", "Sn", "Sn", "Sn", "Sn", "Sn"], "positions_A": [[-13.209, -6.921, 21.471], [-13.197, -6.925, 18.659], [-13.203, -4.613, 22.754], [-13.185, -4.649, 17.257], [-15.196, -3.452, 21.459], [-15.161, -3.485, 18.636], [-15.144, -1.173, 22.818], [-15.358, -1.156, 17.351], [-17.206, 0.01, 21.686], [-17.171, -0.032, 18.911], [-17.176, 2.362, 22.891], [-17.233, 2.244, 17.571], [-11.199, -3.468, 21.465], [-11.199, -3.514, 18.642], [-11.236, -1.152, 22.754], [-11.164, -1.154, 17.36], [-13.218, 0.008, 21.418], [-13.257, 0.024, 18.573], [-13.168, 2.313, 22.72], [-13.246, 2.32, 17.156], [-15.202, 3.48, 21.503], [-15.154, 3.447, 18.694], [-15.194, 5.814, 22.735], [-15.217, 5.76, 17.334], [-9.198, 0.016, 21.562], [-9.218, 0.015, 18.769], [-9.196, 2.398, 22.694], [-9.241, 2.211, 17.247], [-11.214, 3.496, 21.373], [-11.235, 3.469, 18.536], [-11.253, 5.761, 22.754], [-11.075, 5.856, 17.28], [-13.2, 6.973, 21.419], [-13.155, 6.976, 18.571], [-13.258, 9.228, 22.826], [-13.094, 9.367, 17.366], [-5.186, 0.014, 21.619], [-5.157, 0.028, 18.831], [-5.214, 2.383, 22.771], [-5.087, 2.202, 17.3], [-7.177, 3.487, 21.356], [-7.177, 3.441, 18.488], [-7.146, 5.749, 22.757], [-7.228, 5.877, 17.325], [-9.193, 6.946, 21.616], [-9.178, 6.888, 18.834], [-9.198, 9.242, 22.945], [-9.21, 9.271, 17.699], [-11.208, 10.43, 21.693], [-11.241, 10.432, 18.916], [-11.216, 12.775, 22.915], [-11.166, 12.712, 17.594], [0.054, -0.013, 14.669], [-3.125, 4.454, 14.611], [-5.428, -0.518, 14.589], [-7.674, -5.459, 14.58], [-6.264, 8.944, 14.708], [-8.537, 3.964, 14.589], [-10.829, -0.982, 14.819], [-5.19, 11.436, 14.566], [-4.344, 1.98, 14.726], [-6.589, -2.969, 14.59], [-8.901, -7.904, 14.596], [-7.496, 6.465, 14.77], [-9.758, 1.529, 14.787], [-2.021, 6.962, 14.586], [-12.47, 1.18, 14.671], [-1.571, 2.167, 14.772], [-3.882, -2.754, 14.602], [-10.199, 6.134, 14.794], [-4.753, 6.669, 14.568], [-7.041, 1.673, 14.576], [-9.304, -3.271, 14.632], [-2.735, -0.251, 14.613], [-5.864, 4.21, 14.532], [-8.16, -0.771, 14.612], [-10.454, -5.714, 14.554], [-5.001, -5.206, 14.697], [-11.301, 3.709, 14.475], [-3.569, 9.158, 14.538], [-11.163, 2.148, 12.201], [-10.304, -7.271, 12.201], [-2.576, -1.818, 12.201], [-8.873, 7.106, 12.201], [-3.435, 7.602, 12.201], [-5.724, 2.644, 12.201], [-8.014, -2.314, 12.201], [-12.308, -0.33, 12.201], [-1.431, 0.661, 12.201], [-7.728, 9.585, 12.201], [-10.018, 4.627, 12.201], [-4.58, 5.123, 12.201], [-6.869, 0.165, 12.201], [-9.159, -4.792, 12.201], [-9.588, -0.083, 12.201], [-12.737, 4.379, 12.201], [-5.009, 9.832, 12.201], [-7.299, 4.875, 12.201], [-1.86, 5.371, 12.201], [-4.15, 0.413, 12.201], [-6.44, -4.544, 12.201], [-3.864, 12.311, 12.29], [-3.005, 2.892, 12.29], [-5.295, -2.066, 12.29], [-7.585, -7.023, 12.29], [-6.154, 7.354, 12.29], [-8.444, 2.396, 12.29], [-10.733, -2.561, 12.29], [-8.3, 0.826, 9.837], [-11.449, 5.288, 9.837], [-3.721, 10.741, 9.837], [-6.011, 5.784, 9.837], [-10.59, -4.131, 9.837], [-2.862, 1.322, 9.837], [-5.152, -3.636, 9.837], [-9.445, -1.652, 9.837], [-12.594, 2.809, 9.837], [-4.866, 8.263, 9.837], [-7.156, 3.305, 9.837], [-1.717, 3.801, 9.837], [-4.007, -1.157, 9.837], [-6.297, -6.114, 9.837], [-6.726, -1.405, 9.837], [-9.875, 3.057, 9.837], [-12.164, -1.9, 9.837], [-4.436, 3.553, 9.837], [-9.016, -6.362, 9.837], [-1.288, -0.909, 9.837], [-7.585, 8.015, 9.837], [-11.02, 0.578, 9.778], [-10.161, -8.841, 9.778], [-6.44, 10.494, 9.778], [-8.73, 5.536, 9.778], [-3.292, 6.032, 9.778], [-5.581, 1.074, 9.778], [-7.871, -3.883, 9.778], [-5.438, -0.496, 7.493], [-8.587, 3.966, 7.493], [-10.876, -0.992, 7.493], [-3.148, 4.462, 7.493], [-7.728, -5.453, 7.493], [0.0, 0.0, 7.493], [-6.297, 8.924, 7.493], [-6.583, -2.974, 7.493], [-9.732, 1.487, 7.493], [-2.004, 6.941, 7.493], [-4.293, 1.983, 7.493], [-8.873, -7.932, 7.493], [-5.152, 11.402, 7.493], [-7.442, 6.445, 7.493], [-3.864, -2.727, 7.493], [-7.012, 1.735, 7.493], [-9.302, -3.222, 7.493], [-1.574, 2.231, 7.493], [-10.161, 6.197, 7.493], [-12.451, 1.239, 7.493], [-4.723, 6.693, 7.493], [-8.157, -0.744, 7.0], [-11.306, 3.718, 7.0], [-3.578, 9.171, 7.0], [-5.868, 4.214, 7.0], [-10.447, -5.701, 7.0], [-2.719, -0.248, 7.0], [-5.009, -5.205, 7.0]]}, "structure_after_dft": {"cell_A": [[-4.007, 13.881, 0.0], [-10.018, -10.411, 0.0], [0.0, 0.0, 29.945]], "symbols": ["In", "In", "Se", "Se", "In", "In", "Se", "Se", "In", "In", "Se", "Se", "In", "In", "Se", "Se", "In", "In", "Se", "Se", "In", "In", "Se", "Se", "In", "In", "Se", "Se", "In", "In", "Se", "Se", "In", "In", "Se", "Se", "In", "In", "Se", "Se", "In", "In", "Se", "Se", "In", "In", "Se", "Se", "In", "In", "Se", "Se", "Pt", "Pt", "Pt", "Pt", "Pt", "Pt", "Pt", "Pt", "Pt", "Pt", "Pt", "Pt", "Pt", "Pt", "Pt", "Pt", "Pt", "Pt", "Pt", "Pt", "Pt", "Sn", "Sn", "Sn", "Sn", "Sn", "Sn", "Sn", "Pt", "Pt", "Pt", "Pt", "Pt", "Pt", "Pt", "Pt", "Pt", "Pt", "Pt", "Pt", "Pt", "Pt", "Pt", "Pt", "Pt", "Pt", "Pt", "Pt", "Pt", "Sn", "Sn", "Sn", "Sn", "Sn", "Sn", "Sn", "Pt", "Pt", "Pt", "Pt", "Pt", "Pt", "Pt", "Pt", "Pt", "Pt", "Pt", "Pt", "Pt", "Pt", "Pt", "Pt", "Pt", "Pt", "Pt", "Pt", "Pt", "Sn", "Sn", "Sn", "Sn", "Sn", "Sn", "Sn", "Pt", "Pt", "Pt", "Pt", "Pt", "Pt", "Pt", "Pt", "Pt", "Pt", "Pt", "Pt", "Pt", "Pt", "Pt", "Pt", "Pt", "Pt", "Pt", "Pt", "Pt", "Sn", "Sn", "Sn", "Sn", "Sn", "Sn", "Sn"], "positions_A": [[-13.202, -6.948, 21.444], [-13.198, -6.95, 18.632], [-13.213, -4.623, 22.693], [-13.215, -4.618, 17.331], [-15.238, -3.466, 21.459], [-15.235, -3.465, 18.647], [-15.185, -1.207, 22.847], [-15.287, -1.09, 17.472], [-17.217, 0.008, 21.709], [-17.176, 0.019, 18.937], [-17.2, 2.344, 22.928], [-17.199, 2.338, 17.679], [-11.208, -3.433, 21.458], [-11.211, -3.43, 18.644], [-11.238, -1.181, 22.847], [-11.183, -1.074, 17.408], [-13.217, 0.013, 21.56], [-13.217, 0.06, 18.757], [-13.186, 2.307, 22.876], [-13.224, 2.327, 17.362], [-15.19, 3.488, 21.631], [-15.109, 3.493, 18.846], [-15.232, 5.84, 22.817], [-15.179, 5.743, 17.384], [-9.226, 0.03, 21.656], [-9.271, 0.08, 18.881], [-9.19, 2.372, 22.857], [-9.242, 2.256, 17.348], [-11.211, 3.468, 21.547], [-11.212, 3.448, 18.741], [-11.259, 5.77, 22.862], [-11.14, 5.802, 17.449], [-13.213, 6.958, 21.525], [-13.178, 6.937, 18.717], [-13.28, 9.262, 22.829], [-13.132, 9.304, 17.462], [-5.19, 0.018, 21.657], [-5.208, 0.055, 18.878], [-5.177, 2.381, 22.806], [-5.178, 2.234, 17.373], [-7.203, 3.471, 21.487], [-7.228, 3.44, 18.659], [-7.149, 5.76, 22.829], [-7.284, 5.826, 17.401], [-9.208, 6.926, 21.689], [-9.213, 6.853, 18.923], [-9.216, 9.251, 22.951], [-9.194, 9.236, 17.749], [-11.218, 10.429, 21.695], [-11.244, 10.424, 18.922], [-11.216, 12.762, 22.928], [-11.244, 12.745, 17.678], [-0.014, 0.009, 14.623], [-3.156, 4.471, 14.635], [-5.439, -0.504, 14.593], [-7.722, -5.45, 14.615], [-6.297, 8.929, 14.66], [-8.579, 3.98, 14.604], [-10.875, -0.99, 14.772], [-5.176, 11.4, 14.591], [-4.313, 1.974, 14.693], [-6.585, -2.983, 14.59], [-8.886, -7.935, 14.6], [-7.444, 6.441, 14.748], [-9.744, 1.49, 14.728], [-2.007, 6.932, 14.596], [-12.453, 1.228, 14.662], [-1.57, 2.224, 14.762], [-3.875, -2.74, 14.603], [-10.154, 6.197, 14.657], [-4.716, 6.696, 14.587], [-7.01, 1.716, 14.594], [-9.296, -3.236, 14.629], [-2.738, -0.253, 14.663], [-5.865, 4.216, 14.532], [-8.156, -0.761, 14.65], [-10.451, -5.709, 14.552], [-5.006, -5.203, 14.759], [-11.309, 3.723, 14.517], [-3.577, 9.171, 14.55], [-11.163, 2.148, 12.138], [-10.304, -7.271, 12.138], [-2.576, -1.818, 12.138], [-8.873, 7.106, 12.138], [-3.435, 7.602, 12.138], [-5.724, 2.644, 12.138], [-8.014, -2.314, 12.138], [-12.308, -0.33, 12.138], [-1.431, 0.661, 12.138], [-7.728, 9.585, 12.138], [-10.018, 4.627, 12.138], [-4.58, 5.123, 12.138], [-6.869, 0.165, 12.138], [-9.159, -4.792, 12.138], [-9.588, -0.083, 12.138], [-12.737, 4.379, 12.138], [-5.009, 9.832, 12.138], [-7.299, 4.875, 12.138], [-1.86, 5.371, 12.138], [-4.15, 0.413, 12.138], [-6.44, -4.544, 12.138], [-3.864, 12.311, 12.351], [-3.005, 2.892, 12.351], [-5.295, -2.066, 12.351], [-7.585, -7.023, 12.351], [-6.154, 7.354, 12.351], [-8.444, 2.396, 12.351], [-10.733, -2.561, 12.351], [-8.3, 0.826, 9.801], [-11.449, 5.288, 9.801], [-3.721, 10.741, 9.801], [-6.011, 5.784, 9.801], [-10.59, -4.131, 9.801], [-2.862, 1.322, 9.801], [-5.152, -3.636, 9.801], [-9.445, -1.652, 9.801], [-12.594, 2.809, 9.801], [-4.866, 8.263, 9.801], [-7.156, 3.305, 9.801], [-1.717, 3.801, 9.801], [-4.007, -1.157, 9.801], [-6.297, -6.114, 9.801], [-6.726, -1.405, 9.801], [-9.875, 3.057, 9.801], [-12.164, -1.9, 9.801], [-4.436, 3.553, 9.801], [-9.016, -6.362, 9.801], [-1.288, -0.909, 9.801], [-7.585, 8.015, 9.801], [-11.02, 0.578, 9.693], [-10.161, -8.841, 9.693], [-6.44, 10.494, 9.693], [-8.73, 5.536, 9.693], [-3.292, 6.032, 9.693], [-5.581, 1.074, 9.693], [-7.871, -3.883, 9.693], [-5.438, -0.496, 7.42], [-8.587, 3.966, 7.42], [-10.876, -0.992, 7.42], [-3.148, 4.462, 7.42], [-7.728, -5.453, 7.42], [0.0, 0.0, 7.42], [-6.297, 8.924, 7.42], [-6.583, -2.974, 7.42], [-9.732, 1.487, 7.42], [-2.004, 6.941, 7.42], [-4.293, 1.983, 7.42], [-8.873, -7.932, 7.42], [-5.152, 11.402, 7.42], [-7.442, 6.445, 7.42], [-3.864, -2.727, 7.42], [-7.012, 1.735, 7.42], [-9.302, -3.222, 7.42], [-1.574, 2.231, 7.42], [-10.161, 6.197, 7.42], [-12.451, 1.239, 7.42], [-4.723, 6.693, 7.42], [-8.157, -0.744, 7.076], [-11.306, 3.718, 7.076], [-3.578, 9.171, 7.076], [-5.868, 4.214, 7.076], [-10.447, -5.701, 7.076], [-2.719, -0.248, 7.076], [-5.009, -5.205, 7.076]]}}, {"contact_thickness": "5 planes", "contact_strains": [-0.037, -0.037], "area_A2": 180.78, "weight": 0.5, "values": {"electron_barrier_eV": 0.65, "hole_barrier_eV": 1.762, "work_function_of_slab_underside_eV": 5.074, "vacuum_level_change_on_adding_sheet_eV": -0.34, "rigid_work_of_separation_J_per_m2": 0.569, "spacing_between_outer_planes_A": 2.863}, "largest_force_eV_per_A": 0.014, "structure_from_learned_potential": {"cell_A": [[-4.007, 13.881, 0.0], [-10.018, -10.411, 0.0], [0.0, 0.0, 32.362]], "symbols": ["In", "In", "Se", "Se", "In", "In", "Se", "Se", "In", "In", "Se", "Se", "In", "In", "Se", "Se", "In", "In", "Se", "Se", "In", "In", "Se", "Se", "In", "In", "Se", "Se", "In", "In", "Se", "Se", "In", "In", "Se", "Se", "In", "In", "Se", "Se", "In", "In", "Se", "Se", "In", "In", "Se", "Se", "In", "In", "Se", "Se", "Pt", "Pt", "Pt", "Pt", "Pt", "Pt", "Pt", "Pt", "Pt", "Pt", "Pt", "Pt", "Pt", "Pt", "Pt", "Pt", "Pt", "Pt", "Pt", "Pt", "Pt", "Sn", "Sn", "Sn", "Sn", "Sn", "Sn", "Sn", "Pt", "Pt", "Pt", "Pt", "Pt", "Pt", "Pt", "Pt", "Pt", "Pt", "Pt", "Pt", "Pt", "Pt", "Pt", "Pt", "Pt", "Pt", "Pt", "Pt", "Pt", "Sn", "Sn", "Sn", "Sn", "Sn", "Sn", "Sn", "Pt", "Pt", "Pt", "Pt", "Pt", "Pt", "Pt", "Pt", "Pt", "Pt", "Pt", "Pt", "Pt", "Pt", "Pt", "Pt", "Pt", "Pt", "Pt", "Pt", "Pt", "Sn", "Sn", "Sn", "Sn", "Sn", "Sn", "Sn", "Pt", "Pt", "Pt", "Pt", "Pt", "Pt", "Pt", "Pt", "Pt", "Pt", "Pt", "Pt", "Pt", "Pt", "Pt", "Pt", "Pt", "Pt", "Pt", "Pt", "Pt", "Sn", "Sn", "Sn", "Sn", "Sn", "Sn", "Sn", "Pt", "Pt", "Pt", "Pt", "Pt", "Pt", "Pt", "Pt", "Pt", "Pt", "Pt", "Pt", "Pt", "Pt", "Pt", "Pt", "Pt", "Pt", "Pt", "Pt", "Pt", "Sn", "Sn", "Sn", "Sn", "Sn", "Sn", "Sn"], "positions_A": [[-13.201, -6.947, 23.893], [-13.19, -6.952, 21.082], [-13.196, -4.638, 25.174], [-13.178, -4.674, 19.685], [-15.192, -3.478, 23.88], [-15.159, -3.508, 21.057], [-15.14, -1.199, 25.239], [-15.347, -1.178, 19.774], [-17.198, -0.013, 24.103], [-17.166, -0.053, 21.326], [-17.171, 2.338, 25.308], [-17.228, 2.218, 19.979], [-11.191, -3.491, 23.887], [-11.188, -3.537, 21.064], [-11.227, -1.177, 25.178], [-11.157, -1.177, 19.786], [-13.211, -0.017, 23.844], [-13.248, -0.0, 21.002], [-13.165, 2.288, 25.145], [-13.231, 2.291, 19.581], [-15.196, 3.454, 23.919], [-15.149, 3.419, 21.108], [-15.189, 5.787, 25.158], [-15.208, 5.737, 19.758], [-9.19, -0.008, 23.981], [-9.208, -0.01, 21.189], [-9.188, 2.37, 25.12], [-9.235, 2.191, 19.678], [-11.208, 3.47, 23.803], [-11.229, 3.443, 20.968], [-11.247, 5.737, 25.181], [-11.073, 5.829, 19.712], [-13.195, 6.947, 23.847], [-13.149, 6.952, 21.001], [-13.251, 9.205, 25.248], [-13.086, 9.338, 19.788], [-5.18, -0.012, 24.033], [-5.153, -0.001, 21.244], [-5.206, 2.354, 25.19], [-5.085, 2.182, 19.724], [-7.171, 3.462, 23.782], [-7.17, 3.422, 20.916], [-7.14, 5.724, 25.182], [-7.226, 5.853, 19.747], [-9.187, 6.921, 24.04], [-9.174, 6.866, 21.258], [-9.191, 9.22, 25.362], [-9.203, 9.245, 20.117], [-11.202, 10.406, 24.11], [-11.233, 10.408, 21.333], [-11.209, 12.75, 25.334], [-11.161, 12.685, 20.006], [0.057, -0.01, 17.094], [-3.119, 4.459, 17.046], [-5.422, -0.516, 17.024], [-7.67, -5.456, 17.015], [-6.255, 8.944, 17.143], [-8.533, 3.967, 17.019], [-10.824, -0.983, 17.25], [-5.194, 11.439, 16.997], [-4.348, 1.986, 17.155], [-6.593, -2.966, 17.024], [-8.905, -7.903, 17.026], [-7.496, 6.467, 17.199], [-9.761, 1.532, 17.218], [-2.025, 6.965, 17.018], [-12.471, 1.176, 17.111], [-1.573, 2.164, 17.198], [-3.882, -2.76, 17.038], [-10.2, 6.129, 17.225], [-4.75, 6.663, 16.999], [-7.041, 1.669, 17.009], [-9.305, -3.277, 17.06], [-2.736, -0.25, 17.015], [-5.863, 4.21, 16.939], [-8.161, -0.771, 17.013], [-10.453, -5.715, 16.961], [-4.999, -5.208, 17.098], [-11.301, 3.708, 16.886], [-3.567, 9.16, 16.945], [-11.163, 2.148, 14.608], [-10.304, -7.271, 14.608], [-2.576, -1.818, 14.608], [-8.873, 7.106, 14.608], [-3.435, 7.602, 14.608], [-5.724, 2.644, 14.608], [-8.014, -2.314, 14.608], [-12.308, -0.33, 14.608], [-1.431, 0.661, 14.608], [-7.728, 9.585, 14.608], [-10.018, 4.627, 14.608], [-4.58, 5.123, 14.608], [-6.869, 0.165, 14.608], [-9.159, -4.792, 14.608], [-9.588, -0.083, 14.608], [-12.737, 4.379, 14.608], [-5.009, 9.832, 14.608], [-7.299, 4.875, 14.608], [-1.86, 5.371, 14.608], [-4.15, 0.413, 14.608], [-6.44, -4.544, 14.608], [-3.864, 12.311, 14.742], [-3.005, 2.892, 14.742], [-5.295, -2.066, 14.742], [-7.585, -7.023, 14.742], [-6.154, 7.354, 14.742], [-8.444, 2.396, 14.742], [-10.733, -2.561, 14.742], [-8.3, 0.826, 12.236], [-11.449, 5.288, 12.236], [-3.721, 10.741, 12.236], [-6.011, 5.784, 12.236], [-10.59, -4.131, 12.236], [-2.862, 1.322, 12.236], [-5.152, -3.636, 12.236], [-9.445, -1.652, 12.236], [-12.594, 2.809, 12.236], [-4.866, 8.263, 12.236], [-7.156, 3.305, 12.236], [-1.717, 3.801, 12.236], [-4.007, -1.157, 12.236], [-6.297, -6.114, 12.236], [-6.726, -1.405, 12.236], [-9.875, 3.057, 12.236], [-12.164, -1.9, 12.236], [-4.436, 3.553, 12.236], [-9.016, -6.362, 12.236], [-1.288, -0.909, 12.236], [-7.585, 8.015, 12.236], [-11.02, 0.578, 12.198], [-10.161, -8.841, 12.198], [-6.44, 10.494, 12.198], [-8.73, 5.536, 12.198], [-3.292, 6.032, 12.198], [-5.581, 1.074, 12.198], [-7.871, -3.883, 12.198], [-5.438, -0.496, 9.845], [-8.587, 3.966, 9.845], [-10.876, -0.992, 9.845], [-3.148, 4.462, 9.845], [-7.728, -5.453, 9.845], [0.0, 0.0, 9.845], [-6.297, 8.924, 9.845], [-6.583, -2.974, 9.845], [-9.732, 1.487, 9.845], [-2.004, 6.941, 9.845], [-4.293, 1.983, 9.845], [-8.873, -7.932, 9.845], [-5.152, 11.402, 9.845], [-7.442, 6.445, 9.845], [-3.864, -2.727, 9.845], [-7.012, 1.735, 9.845], [-9.302, -3.222, 9.845], [-1.574, 2.231, 9.845], [-10.161, 6.197, 9.845], [-12.451, 1.239, 9.845], [-4.723, 6.693, 9.845], [-8.157, -0.744, 9.824], [-11.306, 3.718, 9.824], [-3.578, 9.171, 9.824], [-5.868, 4.214, 9.824], [-10.447, -5.701, 9.824], [-2.719, -0.248, 9.824], [-5.009, -5.205, 9.824], [-2.576, -1.818, 7.508], [-5.724, 2.644, 7.508], [-8.014, -2.314, 7.508], [-10.304, -7.271, 7.508], [-8.873, 7.106, 7.508], [-11.163, 2.148, 7.508], [-3.435, 7.602, 7.508], [-7.728, 9.585, 7.508], [-6.869, 0.165, 7.508], [-9.159, -4.792, 7.508], [-1.431, 0.661, 7.508], [-10.018, 4.627, 7.508], [-12.308, -0.33, 7.508], [-4.58, 5.123, 7.508], [-5.009, 9.832, 7.508], [-4.15, 0.413, 7.508], [-6.44, -4.544, 7.508], [-12.737, 4.379, 7.508], [-7.299, 4.875, 7.508], [-9.588, -0.083, 7.508], [-1.86, 5.371, 7.508], [-5.295, -2.066, 7.0], [-8.444, 2.396, 7.0], [-10.733, -2.561, 7.0], [-3.005, 2.892, 7.0], [-7.585, -7.023, 7.0], [-3.864, 12.311, 7.0], [-6.154, 7.354, 7.0]]}, "structure_after_dft": {"cell_A": [[-4.007, 13.881, 0.0], [-10.018, -10.411, 0.0], [0.0, 0.0, 32.362]], "symbols": ["In", "In", "Se", "Se", "In", "In", "Se", "Se", "In", "In", "Se", "Se", "In", "In", "Se", "Se", "In", "In", "Se", "Se", "In", "In", "Se", "Se", "In", "In", "Se", "Se", "In", "In", "Se", "Se", "In", "In", "Se", "Se", "In", "In", "Se", "Se", "In", "In", "Se", "Se", "In", "In", "Se", "Se", "In", "In", "Se", "Se", "Pt", "Pt", "Pt", "Pt", "Pt", "Pt", "Pt", "Pt", "Pt", "Pt", "Pt", "Pt", "Pt", "Pt", "Pt", "Pt", "Pt", "Pt", "Pt", "Pt", "Pt", "Sn", "Sn", "Sn", "Sn", "Sn", "Sn", "Sn", "Pt", "Pt", "Pt", "Pt", "Pt", "Pt", "Pt", "Pt", "Pt", "Pt", "Pt", "Pt", "Pt", "Pt", "Pt", "Pt", "Pt", "Pt", "Pt", "Pt", "Pt", "Sn", "Sn", "Sn", "Sn", "Sn", "Sn", "Sn", "Pt", "Pt", "Pt", "Pt", "Pt", "Pt", "Pt", "Pt", "Pt", "Pt", "Pt", "Pt", "Pt", "Pt", "Pt", "Pt", "Pt", "Pt", "Pt", "Pt", "Pt", "Sn", "Sn", "Sn", "Sn", "Sn", "Sn", "Sn", "Pt", "Pt", "Pt", "Pt", "Pt", "Pt", "Pt", "Pt", "Pt", "Pt", "Pt", "Pt", "Pt", "Pt", "Pt", "Pt", "Pt", "Pt", "Pt", "Pt", "Pt", "Sn", "Sn", "Sn", "Sn", "Sn", "Sn", "Sn", "Pt", "Pt", "Pt", "Pt", "Pt", "Pt", "Pt", "Pt", "Pt", "Pt", "Pt", "Pt", "Pt", "Pt", "Pt", "Pt", "Pt", "Pt", "Pt", "Pt", "Pt", "Sn", "Sn", "Sn", "Sn", "Sn", "Sn", "Sn"], "positions_A": [[-13.188, -6.976, 23.878], [-13.189, -6.978, 21.064], [-13.202, -4.654, 25.132], [-13.205, -4.646, 19.767], [-15.228, -3.498, 23.898], [-15.226, -3.497, 21.085], [-15.18, -1.241, 25.29], [-15.258, -1.115, 19.922], [-17.203, -0.019, 24.141], [-17.158, -0.005, 21.367], [-17.192, 2.316, 25.361], [-17.186, 2.313, 20.105], [-11.198, -3.46, 23.897], [-11.202, -3.456, 21.081], [-11.222, -1.215, 25.3], [-11.173, -1.101, 19.843], [-13.204, -0.021, 24.021], [-13.191, 0.016, 21.223], [-13.184, 2.278, 25.331], [-13.198, 2.302, 19.881], [-15.18, 3.464, 24.075], [-15.111, 3.48, 21.291], [-15.223, 5.814, 25.263], [-15.171, 5.718, 19.81], [-9.216, -0.001, 24.102], [-9.267, 0.047, 21.327], [-9.164, 2.336, 25.314], [-9.239, 2.231, 19.813], [-11.194, 3.441, 24.03], [-11.183, 3.417, 21.235], [-11.245, 5.754, 25.318], [-11.135, 5.757, 19.93], [-13.203, 6.928, 23.974], [-13.178, 6.9, 21.167], [-13.266, 9.238, 25.266], [-13.127, 9.262, 19.905], [-5.178, -0.011, 24.081], [-5.2, 0.028, 21.3], [-5.161, 2.348, 25.239], [-5.172, 2.213, 19.804], [-7.189, 3.442, 23.929], [-7.218, 3.415, 21.101], [-7.136, 5.73, 25.273], [-7.273, 5.797, 19.833], [-9.193, 6.898, 24.132], [-9.194, 6.82, 21.365], [-9.203, 9.227, 25.383], [-9.179, 9.204, 20.184], [-11.206, 10.399, 24.124], [-11.235, 10.395, 21.349], [-11.198, 12.729, 25.359], [-11.242, 12.718, 20.107], [-0.01, 0.008, 17.027], [-3.153, 4.473, 17.05], [-5.442, -0.501, 17.004], [-7.72, -5.449, 17.027], [-6.301, 8.929, 17.062], [-8.581, 3.981, 17.015], [-10.873, -0.99, 17.188], [-5.172, 11.401, 17.007], [-4.311, 1.974, 17.104], [-6.584, -2.984, 17.0], [-8.884, -7.934, 17.014], [-7.446, 6.443, 17.155], [-9.743, 1.492, 17.137], [-2.008, 6.935, 17.008], [-12.453, 1.229, 17.066], [-1.567, 2.222, 17.176], [-3.872, -2.736, 17.013], [-10.156, 6.198, 17.059], [-4.716, 6.696, 17.001], [-7.01, 1.721, 17.009], [-9.294, -3.234, 17.036], [-2.735, -0.254, 17.099], [-5.866, 4.217, 16.963], [-8.156, -0.757, 17.089], [-10.449, -5.708, 16.986], [-5.007, -5.201, 17.217], [-11.311, 3.722, 16.964], [-3.578, 9.173, 16.988], [-11.163, 2.148, 14.555], [-10.304, -7.271, 14.555], [-2.576, -1.818, 14.555], [-8.873, 7.106, 14.555], [-3.435, 7.602, 14.555], [-5.724, 2.644, 14.555], [-8.014, -2.314, 14.555], [-12.308, -0.33, 14.555], [-1.431, 0.661, 14.555], [-7.728, 9.585, 14.555], [-10.018, 4.627, 14.555], [-4.58, 5.123, 14.555], [-6.869, 0.165, 14.555], [-9.159, -4.792, 14.555], [-9.588, -0.083, 14.555], [-12.737, 4.379, 14.555], [-5.009, 9.832, 14.555], [-7.299, 4.875, 14.555], [-1.86, 5.371, 14.555], [-4.15, 0.413, 14.555], [-6.44, -4.544, 14.555], [-3.864, 12.311, 14.767], [-3.005, 2.892, 14.767], [-5.295, -2.066, 14.767], [-7.585, -7.023, 14.767], [-6.154, 7.354, 14.767], [-8.444, 2.396, 14.767], [-10.733, -2.561, 14.767], [-8.3, 0.826, 12.191], [-11.449, 5.288, 12.191], [-3.721, 10.741, 12.191], [-6.011, 5.784, 12.191], [-10.59, -4.131, 12.191], [-2.862, 1.322, 12.191], [-5.152, -3.636, 12.191], [-9.445, -1.652, 12.191], [-12.594, 2.809, 12.191], [-4.866, 8.263, 12.191], [-7.156, 3.305, 12.191], [-1.717, 3.801, 12.191], [-4.007, -1.157, 12.191], [-6.297, -6.114, 12.191], [-6.726, -1.405, 12.191], [-9.875, 3.057, 12.191], [-12.164, -1.9, 12.191], [-4.436, 3.553, 12.191], [-9.016, -6.362, 12.191], [-1.288, -0.909, 12.191], [-7.585, 8.015, 12.191], [-11.02, 0.578, 12.177], [-10.161, -8.841, 12.177], [-6.44, 10.494, 12.177], [-8.73, 5.536, 12.177], [-3.292, 6.032, 12.177], [-5.581, 1.074, 12.177], [-7.871, -3.883, 12.177], [-5.438, -0.496, 9.816], [-8.587, 3.966, 9.816], [-10.876, -0.992, 9.816], [-3.148, 4.462, 9.816], [-7.728, -5.453, 9.816], [0.0, 0.0, 9.816], [-6.297, 8.924, 9.816], [-6.583, -2.974, 9.816], [-9.732, 1.487, 9.816], [-2.004, 6.941, 9.816], [-4.293, 1.983, 9.816], [-8.873, -7.932, 9.816], [-5.152, 11.402, 9.816], [-7.442, 6.445, 9.816], [-3.864, -2.727, 9.816], [-7.012, 1.735, 9.816], [-9.302, -3.222, 9.816], [-1.574, 2.231, 9.816], [-10.161, 6.197, 9.816], [-12.451, 1.239, 9.816], [-4.723, 6.693, 9.816], [-8.157, -0.744, 9.738], [-11.306, 3.718, 9.738], [-3.578, 9.171, 9.738], [-5.868, 4.214, 9.738], [-10.447, -5.701, 9.738], [-2.719, -0.248, 9.738], [-5.009, -5.205, 9.738], [-2.576, -1.818, 7.446], [-5.724, 2.644, 7.446], [-8.014, -2.314, 7.446], [-10.304, -7.271, 7.446], [-8.873, 7.106, 7.446], [-11.163, 2.148, 7.446], [-3.435, 7.602, 7.446], [-7.728, 9.585, 7.446], [-6.869, 0.165, 7.446], [-9.159, -4.792, 7.446], [-1.431, 0.661, 7.446], [-10.018, 4.627, 7.446], [-12.308, -0.33, 7.446], [-4.58, 5.123, 7.446], [-5.009, 9.832, 7.446], [-4.15, 0.413, 7.446], [-6.44, -4.544, 7.446], [-12.737, 4.379, 7.446], [-7.299, 4.875, 7.446], [-9.588, -0.083, 7.446], [-1.86, 5.371, 7.446], [-5.295, -2.066, 7.051], [-8.444, 2.396, 7.051], [-10.733, -2.561, 7.051], [-3.005, 2.892, 7.051], [-7.585, -7.023, 7.051], [-3.864, 12.311, 7.051], [-6.154, 7.354, 7.051]]}}], "notes_on_the_results": {"notes": ["some of the sheet's atoms lie about a bond's length from the contact's, so mixed states may lie in its gap"]}, "run_times": ["starting structure from the learned potential PET-MAD, 2 runs (164 to 192 atoms): 72 to 84 s each on 16 vCPUs (Intel Xeon).", "r²SCAN+rVV10 relaxation in our DFT code, 2 runs (164 to 192 atoms): 5,445 to 5,830 s each on 60 vCPUs (AMD EPYC, Intel Xeon).", "r²SCAN+rVV10 single point in our DFT code, 2 runs (164 to 192 atoms): 389 to 845 s each on 60 vCPUs (Intel Xeon).", "r²SCAN+rVV10 single points on the whole and its two parts in our DFT code, 2 runs (164 to 192 atoms): 1,195 to 3,971 s each on 60 vCPUs (AMD EPYC, Intel Xeon)."]}